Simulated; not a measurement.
{"material": "amorphous Hf₀.₈Sc₀.₂O₁.₉ on InGaSb₂", "family": "amorphous insulators on silicon, germanium and other cubic channels", "design": {"channel": "InGaSb2", "host": "Hf", "guest": "Sc", "share": 0.2, "nitrogen": 0}, "what": "one periodic stack of amorphous Hf₀.₈Sc₀.₂O₁.₉ and InGaSb₂(001), with two interfaces", "formula": "Ga24Hf48In24Sc12O126Sb40", "method": "A stack is periodic, with two abrupt interfaces on InGaSb₂(001), and has no native oxide, interlayer, hydrogen or fixed charge. Both of the channel's faces end in Ga and In. The insulator has just enough extra anions to take the electrons of the faces' cut bonds. The channel is an unstrained, ordered cell of eight atoms, and not a random alloy. The insulator was melted and quenched between the faces by the learned potential PET-MAD, with every mass set to 25 u, under restraints that keep the channel whole, its back bonds free of anions, the anions apart and the film unpolarised. Then r²SCAN relaxed it for up to about eight steps at one k-point, with the channel's inner planes held, and lined up the two sides by the potentials at their atoms. The insulator's edges are medians over 6 cells of the glass alone, which PET-MAD quenched and r²SCAN relaxed. They are from PBE0 with 1/ε∞ of exact exchange, in one snapshot of PET-MAD's zero-point and 300 K vibrations. The channel's edges are HSE06's at r²SCAN's lattice, with the valence edge raised as spin–orbit coupling raises r²SCAN's. The code is our DFT code, but for the channel's lattice and spin–orbit shift and the glass's ε∞, which are VASP's.", "check_against_measurements": {"summary": "This method failed its check, against internal photoemission from one group on 12 channels and photoemission from seven groups on silicon. Between channels, a change in the insulator's conduction edge over the channel's valence edge was 0.68 eV off (root mean square), where 0.5 was allowed and predicting no change gives 0.70. A change of insulator was 0.69 eV off for electrons, against 0.64, and 0.87 for holes, against 0.92. Without silica, both were about twice as far off as predicting no change. Against internal photoemission, the conduction edges of insulators other than silica lay 0.5 eV too low on silicon, on average, and 0.5 eV too high on germanium. Barriers for holes were 0.7 eV too high on average, and Al₂O₃'s and HfO₂'s on silicon 0.9 to 2.3 eV too high. Nine of the alloy channels weren't compared, SiGe among them. The channel's gap, which the barrier for electrons subtracts, is unchecked, as are the density, the permittivity and the bonds.", "properties": {}}, "caveats": ["The potential feels no long-range field, and it sets where the ions near the interface end up, and so the interface's dipole. Melting eight pairs again in r²SCAN moved their mean barriers by up to 0.7 eV, and the standard errors leave that out.", "A stack has a gap if r²SCAN gives it over 0.3 eV at its one k-point. The others are averaged in, and the mean is unsound if they are the majority.", "By our own rule, a cell is partly crystallised if its cations' strongest Bragg peak is over half a perfect crystal's. Glassy ones have 0.15 to 0.4 of it, and some lie between.", "The hybrid's gaps of these glasses can miss those of real films by about 2 eV either way. Silica's is 9.9 eV against a measured 8.9 (Afanas'ev and Stesmans, 2000)."], "caution": "Some of these results are doubtful; see the notes after them.", "this_stack": {"electron_barrier_ev": 2.995, "hole_barrier_ev": 3.117, "r2scan_gap_at_one_k_point_ev": 1.037}, "mean_of_all_stacks": {"electron_barrier_ev": 2.948, "hole_barrier_ev": 3.164, "percent_with_a_gap": 100.0}, "partly_crystallised": false, "strongest_bragg_peak_of_the_cations": 0.222, "mean_atom_of_the_channel_faces": {"bonds_to_insulator_anions": 2.125, "bonds_to_insulator_cations": 0.0, "bonds_along_the_face": 0.0, "share_with_under_four_bonds": 0.0}, "largest_force_left_ev_angstrom": 0.081, "quench_ps": 13.8, "structure_from_learned_potential": {"lattice_angstrom": [[12.697, 0.0, 0.0], [0.0, 12.697, 0.0], [0.0, 0.0, 32.689]], "sites_fractional": [["Ga", 0.9776, 0.959, 0.4973], ["In", 0.3009, 0.2798, 0.4961], ["Ga", 0.043, 0.5315, 0.4778], ["In", 0.2525, 0.7152, 0.4798], ["Ga", 0.5258, 0.0192, 0.4744], ["In", 0.7723, 0.2196, 0.4882], ["Ga", 0.507, 0.4827, 0.4864], ["In", 0.7792, 0.759, 0.4854], ["Sb", 0.1334, 0.366, 0.4411], ["Sb", 0.3821, 0.1327, 0.4374], ["Sb", 0.1188, 0.8678, 0.4437], ["Sb", 0.3979, 0.6091, 0.4331], ["Sb", 0.634, 0.3624, 0.4406], ["Sb", 0.9047, 0.1055, 0.4395], ["Sb", 0.6253, 0.8644, 0.4357], ["Sb", 0.894, 0.6253, 0.4344], ["Ga", 0.0078, 0.249, 0.391], ["In", 0.2459, 0.9988, 0.3911], ["Ga", 0.005, 0.7555, 0.3882], ["In", 0.2489, 0.4956, 0.3879], ["Ga", 0.5051, 0.256, 0.3897], ["In", 0.7542, 0.0015, 0.3893], ["Ga", 0.5011, 0.7475, 0.3876], ["In", 0.7484, 0.4973, 0.3897], ["Sb", 0.1164, 0.125, 0.3399], ["Sb", 0.3836, 0.375, 0.3399], ["Sb", 0.1164, 0.625, 0.3399], ["Sb", 0.3836, 0.875, 0.3399], ["Sb", 0.6164, 0.125, 0.3399], ["Sb", 0.8836, 0.375, 0.3399], ["Sb", 0.6164, 0.625, 0.3399], ["Sb", 0.8836, 0.875, 0.3399], ["Ga", 0.0, 0.0, 0.2913], ["In", 0.25, 0.25, 0.2913], ["Ga", 0.0, 0.5, 0.2913], ["In", 0.25, 0.75, 0.2913], ["Ga", 0.5, 0.0, 0.2913], ["In", 0.75, 0.25, 0.2913], ["Ga", 0.5, 0.5, 0.2913], ["In", 0.75, 0.75, 0.2913], ["Sb", 0.1164, 0.375, 0.2428], ["Sb", 0.3836, 0.125, 0.2428], ["Sb", 0.1164, 0.875, 0.2428], ["Sb", 0.3836, 0.625, 0.2428], ["Sb", 0.6164, 0.375, 0.2428], ["Sb", 0.8836, 0.125, 0.2428], ["Sb", 0.6164, 0.875, 0.2428], ["Sb", 0.8836, 0.625, 0.2428], ["Ga", 0.0, 0.25, 0.1942], ["In", 0.25, 0.0, 0.1942], ["Ga", 0.0, 0.75, 0.1942], ["In", 0.25, 0.5, 0.1942], ["Ga", 0.5, 0.25, 0.1942], ["In", 0.75, 0.0, 0.1942], ["Ga", 0.5, 0.75, 0.1942], ["In", 0.75, 0.5, 0.1942], ["Sb", 0.1164, 0.125, 0.1457], ["Sb", 0.3836, 0.375, 0.1457], ["Sb", 0.1164, 0.625, 0.1457], ["Sb", 0.3836, 0.875, 0.1457], ["Sb", 0.6164, 0.125, 0.1457], ["Sb", 0.8836, 0.375, 0.1457], ["Sb", 0.6164, 0.625, 0.1457], ["Sb", 0.8836, 0.875, 0.1457], ["Ga", 0.9952, 0.9946, 0.0935], ["In", 0.2501, 0.2506, 0.0967], ["Ga", 0.9984, 0.4987, 0.0989], ["In", 0.2374, 0.765, 0.0983], ["Ga", 0.493, 0.0081, 0.0937], ["In", 0.7475, 0.2542, 0.0935], ["Ga", 0.4986, 0.5018, 0.0979], ["In", 0.7503, 0.7537, 0.0941], ["Sb", 0.1029, 0.3672, 0.0519], ["Sb", 0.378, 0.1398, 0.0425], ["Sb", 0.1157, 0.8774, 0.041], ["Sb", 0.3647, 0.6245, 0.0561], ["Sb", 0.6267, 0.4041, 0.0458], ["Sb", 0.8637, 0.1072, 0.043], ["Sb", 0.6081, 0.8786, 0.0448], ["Sb", 0.9033, 0.6309, 0.0473], ["Ga", 0.0111, 0.2172, 0.0055], ["In", 0.224, 0.0304, 0.9912], ["Ga", 0.0409, 0.7131, 0.9905], ["In", 0.2258, 0.5071, 0.0074], ["Ga", 0.5129, 0.2718, 0.0012], ["In", 0.685, 0.0317, 0.9868], ["Ga", 0.4442, 0.7759, 0.0114], ["In", 0.7694, 0.5379, 0.9912], ["O", 0.4363, 0.7243, 0.9588], ["O", 0.3525, 0.7599, 0.53], ["O", 0.7416, 0.8721, 0.8124], ["O", 0.9473, 0.0708, 0.8061], ["O", 0.515, 0.4715, 0.7836], ["Sc", 0.8308, 0.2531, 0.6648], ["O", 0.0988, 0.3025, 0.6626], ["O", 0.3757, 0.1418, 0.8278], ["O", 0.9249, 0.781, 0.7857], ["O", 0.334, 0.8142, 0.7769], ["Hf", 0.666, 0.9563, 0.8711], ["O", 0.4765, 0.2464, 0.6874], ["O", 0.7982, 0.0297, 0.8533], ["Hf", 0.9162, 0.9585, 0.6657], ["Hf", 0.6446, 0.5281, 0.7408], ["Hf", 0.1456, 0.9058, 0.7007], ["Hf", 0.3851, 0.5128, 0.8151], ["O", 0.4954, 0.7857, 0.6616], ["Hf", 0.3667, 0.1216, 0.7015], ["Hf", 0.1177, 0.5292, 0.907], ["O", 0.7227, 0.4288, 0.7853], ["O", 0.192, 0.4916, 0.7082], ["Hf", 0.3526, 0.3822, 0.9174], ["Hf", 0.1529, 0.0039, 0.5837], ["O", 0.165, 0.1425, 0.8829], ["Sc", 0.6595, 0.6242, 0.5761], ["Sc", 0.3924, 0.3977, 0.5763], ["O", 0.8506, 0.658, 0.8591], ["O", 0.2343, 0.8667, 0.5913], ["Hf", 0.5482, 0.4297, 0.6539], ["Hf", 0.8681, 0.7489, 0.9105], ["O", 0.3347, 0.661, 0.6202], ["Hf", 0.6493, 0.7333, 0.6772], ["O", 0.3415, 0.6738, 0.7026], ["O", 0.5029, 0.0531, 0.6764], ["O", 0.4119, 0.9166, 0.6077], ["Hf", 0.7701, 0.5396, 0.8343], ["O", 0.7344, 0.4918, 0.5962], ["Hf", 0.6482, 0.0005, 0.7018], ["O", 0.5403, 0.9367, 0.8261], ["O", 0.8983, 0.4074, 0.6603], ["O", 0.8284, 0.4032, 0.8603], ["O", 0.9531, 0.6084, 0.6735], ["O", 0.022, 0.0076, 0.7079], ["Sc", 0.989, 0.3961, 0.8416], ["O", 0.0691, 0.6404, 0.762], ["Hf", 0.2009, 0.2854, 0.6129], ["Hf", 0.4289, 0.8233, 0.8314], ["O", 0.1871, 0.1218, 0.7974], ["O", 0.7779, 0.2181, 0.8973], ["O", 0.2633, 0.594, 0.7871], ["O", 0.5402, 0.7418, 0.582], ["Hf", 0.5674, 0.1852, 0.6391], ["Hf", 0.4384, 0.7779, 0.7281], ["O", 0.5259, 0.2574, 0.7811], ["O", 0.4957, 0.5229, 0.6052], ["O", 0.8045, 0.6512, 0.9485], ["Hf", 0.7261, 0.3378, 0.5807], ["Hf", 0.1917, 0.7355, 0.7821], ["Sc", 0.5977, 0.425, 0.9145], ["O", 0.9558, 0.2739, 0.9574], ["O", 0.2183, 0.0507, 0.7165], ["Sc", 0.4388, 0.3516, 0.7359], ["O", 0.5746, 0.299, 0.878], ["Sc", 0.999, 0.6536, 0.8299], ["O", 0.1194, 0.1588, 0.972], ["O", 0.1294, 0.3304, 0.8004], ["Hf", 0.0985, 0.1359, 0.6773], ["O", 0.8798, 0.8658, 0.5197], ["O", 0.6801, 0.3227, 0.6428], ["O", 0.4928, 0.3173, 0.6129], ["O", 0.2639, 0.7661, 0.9115], ["Hf", 0.8255, 0.8368, 0.5792], ["Hf", 0.5344, 0.1622, 0.9142], ["O", 0.2624, 0.1702, 0.655], ["O", 0.738, 0.6942, 0.6265], ["Hf", 0.3265, 0.8075, 0.6429], ["O", 0.9756, 0.2449, 0.8718], ["O", 0.026, 0.0003, 0.5489], ["O", 0.362, 0.3852, 0.8482], ["Sc", 0.1127, 0.8042, 0.8965], ["O", 0.6757, 0.8843, 0.6535], ["O", 0.316, 0.4102, 0.9736], ["O", 0.5647, 0.6638, 0.7253], ["O", 0.4073, 0.0283, 0.7575], ["Hf", 0.3063, 0.0813, 0.8816], ["O", 0.3086, 0.4117, 0.7724], ["Hf", 0.0525, 0.4489, 0.6732], ["O", 0.8008, 0.3511, 0.5271], ["Hf", 0.8347, 0.1832, 0.8424], ["O", 0.7405, 0.424, 0.9455], ["O", 0.5885, 0.163, 0.9756], ["Hf", 0.3707, 0.8804, 0.9338], ["Hf", 0.6688, 0.7786, 0.7735], ["O", 0.0378, 0.6614, 0.8922], ["Hf", 0.0464, 0.1878, 0.7853], ["O", 0.4239, 0.4665, 0.6895], ["O", 0.8044, 0.1076, 0.5416], ["O", 0.1851, 0.362, 0.9097], ["O", 0.4999, 0.3235, 0.9475], ["O", 0.5925, 0.8628, 0.7271], ["O", 0.4658, 0.8078, 0.8901], ["Hf", 0.6091, 0.3493, 0.8219], ["O", 0.9125, 0.5174, 0.802], ["O", 0.586, 0.1062, 0.8575], ["O", 0.7692, 0.7434, 0.7206], ["O", 0.8091, 0.2835, 0.7243], ["O", 0.0071, 0.4886, 0.5294], ["Hf", 0.36, 0.9116, 0.5503], ["O", 0.803, 0.9751, 0.704], ["O", 0.7155, 0.2333, 0.8068], ["O", 0.138, 0.5595, 0.6373], ["Hf", 0.9244, 0.7003, 0.7328], ["O", 0.2838, 0.2804, 0.5599], ["O", 0.4356, 0.022, 0.9134], ["Hf", 0.8942, 0.92, 0.8207], ["Sc", 0.6638, 0.2339, 0.7401], ["O", 0.9368, 0.1287, 0.6519], ["O", 0.6247, 0.0812, 0.7548], ["Sc", 0.9589, 0.3529, 0.5535], ["Hf", 0.5668, 0.8852, 0.6105], ["Hf", 0.2973, 0.547, 0.6667], ["O", 0.929, 0.814, 0.6257], ["O", 0.9919, 0.4325, 0.9051], ["O", 0.2923, 0.4105, 0.6274], ["Hf", 0.6545, 0.0645, 0.5509], ["O", 0.9963, 0.8073, 0.6993], ["O", 0.1356, 0.7549, 0.8349], ["O", 0.5763, 0.0483, 0.6051], ["O", 0.0556, 0.6727, 0.5809], ["O", 0.6347, 0.1072, 0.4915], ["Hf", 0.8545, 0.3414, 0.9175], ["O", 0.7502, 0.8435, 0.8989], ["O", 0.2739, 0.5423, 0.9019], ["Sc", 0.8054, 0.5375, 0.6553], ["O", 0.263, 0.0276, 0.5407], ["O", 0.1735, 0.7758, 0.6627], ["Hf", 0.4195, 0.6377, 0.5668], ["O", 0.0908, 0.3951, 0.5892], ["O", 0.3692, 0.8962, 0.994], ["O", 0.8602, 0.2692, 0.5992], ["O", 0.764, 0.7075, 0.5452], ["O", 0.6332, 0.2139, 0.5728], ["O", 0.0972, 0.5178, 0.8379], ["O", 0.3098, 0.9438, 0.8394], ["O", 0.54, 0.5756, 0.5287], ["O", 0.3725, 0.2129, 0.9076], ["O", 0.7018, 0.6302, 0.7893], ["O", 0.1177, 0.5947, 0.9676], ["Hf", 0.8712, 0.4055, 0.7546], ["O", 0.9877, 0.2165, 0.5352], ["O", 0.2382, 0.9735, 0.9279], ["Hf", 0.9321, 0.1238, 0.5813], ["O", 0.5178, 0.7567, 0.7877], ["O", 0.4029, 0.6556, 0.8445], ["O", 0.2984, 0.534, 0.5571], ["O", 0.6323, 0.4879, 0.8575], ["O", 0.1008, 0.1512, 0.6021], ["O", 0.3344, 0.2291, 0.7447], ["O", 0.0005, 0.7971, 0.9467], ["O", 0.8059, 0.5316, 0.723], ["O", 0.686, 0.9075, 0.5672], ["O", 0.9219, 0.2918, 0.798], ["O", 0.9663, 0.8583, 0.8675], ["O", 0.8614, 0.987, 0.6046], ["O", 0.4246, 0.3839, 0.5129], ["O", 0.1514, 0.8858, 0.7625], ["O", 0.6496, 0.5531, 0.6731], ["Hf", 0.3902, 0.6511, 0.9069], ["Hf", 0.0449, 0.7078, 0.6394], ["Hf", 0.2667, 0.9941, 0.7812], ["O", 0.1507, 0.6056, 0.5037], ["O", 0.6452, 0.0254, 0.9251], ["Sc", 0.2873, 0.2669, 0.8035], ["Hf", 0.1336, 0.5438, 0.5664], ["O", 0.0465, 0.2044, 0.7284], ["O", 0.4677, 0.5111, 0.9137], ["O", 0.3237, 0.8832, 0.697], ["O", 0.4975, 0.9765, 0.5287], ["Hf", 0.5157, 0.0909, 0.8024], ["O", 0.111, 0.9796, 0.644], ["Hf", 0.1557, 0.478, 0.7698], ["O", 0.6017, 0.3845, 0.7176], ["O", 0.6905, 0.1521, 0.6791], ["O", 0.0179, 0.4372, 0.7347], ["Hf", 0.0903, 0.2416, 0.9173]]}, "structure_after_r2scan": {"lattice_angstrom": [[12.697, 0.0, 0.0], [0.0, 12.697, 0.0], [0.0, 0.0, 32.689]], "sites_fractional": [["Ga", 0.9798, 0.9639, 0.498], ["In", 0.288, 0.2773, 0.4973], ["Ga", 0.0413, 0.532, 0.4788], ["In", 0.2503, 0.7119, 0.4816], ["Ga", 0.5256, 0.023, 0.4731], ["In", 0.7635, 0.2213, 0.4863], ["Ga", 0.4968, 0.4788, 0.4896], ["In", 0.7775, 0.7626, 0.4837], ["Sb", 0.1305, 0.3678, 0.4416], ["Sb", 0.3794, 0.1367, 0.4382], ["Sb", 0.1208, 0.8687, 0.4452], ["Sb", 0.3968, 0.6086, 0.4346], ["Sb", 0.6266, 0.3642, 0.4416], ["Sb", 0.9049, 0.1096, 0.4401], ["Sb", 0.6225, 0.8661, 0.4355], ["Sb", 0.8934, 0.6262, 0.4349], ["Ga", 0.0068, 0.2497, 0.3903], ["In", 0.2464, 0.9998, 0.3915], ["Ga", 0.0058, 0.7558, 0.3884], ["In", 0.2494, 0.4953, 0.3881], ["Ga", 0.5035, 0.256, 0.3892], ["In", 0.7556, 0.0024, 0.3896], ["Ga", 0.5001, 0.7462, 0.3876], ["In", 0.7472, 0.4965, 0.3903], ["Sb", 0.1164, 0.125, 0.3399], ["Sb", 0.3836, 0.375, 0.3399], ["Sb", 0.1164, 0.625, 0.3399], ["Sb", 0.3836, 0.875, 0.3399], ["Sb", 0.6164, 0.125, 0.3399], ["Sb", 0.8836, 0.375, 0.3399], ["Sb", 0.6164, 0.625, 0.3399], ["Sb", 0.8836, 0.875, 0.3399], ["Ga", 0.0, 0.0, 0.2913], ["In", 0.25, 0.25, 0.2913], ["Ga", 0.0, 0.5, 0.2913], ["In", 0.25, 0.75, 0.2913], ["Ga", 0.5, 0.0, 0.2913], ["In", 0.75, 0.25, 0.2913], ["Ga", 0.5, 0.5, 0.2913], ["In", 0.75, 0.75, 0.2913], ["Sb", 0.1164, 0.375, 0.2428], ["Sb", 0.3836, 0.125, 0.2428], ["Sb", 0.1164, 0.875, 0.2428], ["Sb", 0.3836, 0.625, 0.2428], ["Sb", 0.6164, 0.375, 0.2428], ["Sb", 0.8836, 0.125, 0.2428], ["Sb", 0.6164, 0.875, 0.2428], ["Sb", 0.8836, 0.625, 0.2428], ["Ga", 0.0, 0.25, 0.1942], ["In", 0.25, 0.0, 0.1942], ["Ga", 0.0, 0.75, 0.1942], ["In", 0.25, 0.5, 0.1942], ["Ga", 0.5, 0.25, 0.1942], ["In", 0.75, 0.0, 0.1942], ["Ga", 0.5, 0.75, 0.1942], ["In", 0.75, 0.5, 0.1942], ["Sb", 0.1164, 0.125, 0.1457], ["Sb", 0.3836, 0.375, 0.1457], ["Sb", 0.1164, 0.625, 0.1457], ["Sb", 0.3836, 0.875, 0.1457], ["Sb", 0.6164, 0.125, 0.1457], ["Sb", 0.8836, 0.375, 0.1457], ["Sb", 0.6164, 0.625, 0.1457], ["Sb", 0.8836, 0.875, 0.1457], ["Ga", 0.9926, 0.9949, 0.0934], ["In", 0.2475, 0.253, 0.0964], ["Ga", 0.9967, 0.5, 0.0989], ["In", 0.2366, 0.7658, 0.0978], ["Ga", 0.4914, 0.0083, 0.0936], ["In", 0.7469, 0.2553, 0.0937], ["Ga", 0.4957, 0.5044, 0.0981], ["In", 0.7492, 0.7548, 0.0938], ["Sb", 0.0977, 0.3672, 0.0513], ["Sb", 0.3742, 0.1388, 0.0425], ["Sb", 0.1109, 0.8777, 0.0406], ["Sb", 0.3612, 0.623, 0.0548], ["Sb", 0.6217, 0.4034, 0.0462], ["Sb", 0.8568, 0.1038, 0.0433], ["Sb", 0.6043, 0.8775, 0.0444], ["Sb", 0.8983, 0.6296, 0.0474], ["Ga", 0.002, 0.2159, 0.0064], ["In", 0.2175, 0.0344, 0.992], ["Ga", 0.0326, 0.7104, 0.9904], ["In", 0.2204, 0.506, 0.0062], ["Ga", 0.5077, 0.2712, 0.0018], ["In", 0.6779, 0.0301, 0.9868], ["Ga", 0.4381, 0.7784, 0.0114], ["In", 0.7593, 0.5356, 0.9927], ["O", 0.4271, 0.7267, 0.9589], ["O", 0.3615, 0.7564, 0.5281], ["O", 0.7255, 0.8671, 0.8137], ["O", 0.9347, 0.0638, 0.8071], ["O", 0.5007, 0.4712, 0.7848], ["Sc", 0.8115, 0.2544, 0.6643], ["O", 0.0813, 0.2979, 0.6658], ["O", 0.3633, 0.1462, 0.8292], ["O", 0.911, 0.7752, 0.7868], ["O", 0.3176, 0.8128, 0.7778], ["Hf", 0.6504, 0.9514, 0.8714], ["O", 0.467, 0.2464, 0.6883], ["O", 0.784, 0.0249, 0.8543], ["Hf", 0.8743, 0.967, 0.6611], ["Hf", 0.6312, 0.5265, 0.7415], ["Hf", 0.1407, 0.8977, 0.6973], ["Hf", 0.3684, 0.5126, 0.8153], ["O", 0.4888, 0.7919, 0.6615], ["Hf", 0.3537, 0.1239, 0.702], ["Hf", 0.1083, 0.523, 0.9071], ["O", 0.711, 0.4269, 0.7858], ["O", 0.1774, 0.4918, 0.7064], ["Hf", 0.3466, 0.3808, 0.9191], ["Hf", 0.1585, 0.0027, 0.583], ["O", 0.159, 0.1565, 0.8831], ["Sc", 0.6587, 0.623, 0.5744], ["Sc", 0.3742, 0.3993, 0.578], ["O", 0.8395, 0.6537, 0.8603], ["O", 0.2257, 0.8587, 0.578], ["Hf", 0.5292, 0.4223, 0.6558], ["Hf", 0.8554, 0.7457, 0.9114], ["O", 0.3274, 0.6771, 0.6224], ["Hf", 0.6393, 0.7307, 0.6772], ["O", 0.3297, 0.6605, 0.7094], ["O", 0.4862, 0.052, 0.6755], ["O", 0.4095, 0.9134, 0.6003], ["Hf", 0.759, 0.5376, 0.8339], ["O", 0.7263, 0.4884, 0.596], ["Hf", 0.6312, 0.9998, 0.7031], ["O", 0.5239, 0.9366, 0.8259], ["O", 0.8828, 0.4048, 0.6615], ["O", 0.8218, 0.4068, 0.8625], ["O", 0.9391, 0.602, 0.6734], ["O", 0.0229, 0.9892, 0.6787], ["Sc", 0.9758, 0.391, 0.8417], ["O", 0.0541, 0.631, 0.7643], ["Hf", 0.1807, 0.2895, 0.6142], ["Hf", 0.4134, 0.8228, 0.8313], ["O", 0.172, 0.1191, 0.798], ["O", 0.7596, 0.2173, 0.8971], ["O", 0.2441, 0.5914, 0.789], ["O", 0.5407, 0.7325, 0.5842], ["Hf", 0.5533, 0.1807, 0.6378], ["Hf", 0.4236, 0.774, 0.7277], ["O", 0.5113, 0.2565, 0.7818], ["O", 0.4666, 0.5185, 0.6108], ["O", 0.7921, 0.6503, 0.9503], ["Hf", 0.7105, 0.3357, 0.5797], ["Hf", 0.1755, 0.7328, 0.7809], ["Sc", 0.5894, 0.4248, 0.9146], ["O", 0.9393, 0.2672, 0.9592], ["O", 0.204, 0.0499, 0.7174], ["Sc", 0.4231, 0.3516, 0.7373], ["O", 0.5586, 0.2998, 0.8777], ["Sc", 0.9875, 0.6475, 0.8308], ["O", 0.1113, 0.1627, 0.9727], ["O", 0.113, 0.3279, 0.7986], ["Hf", 0.0983, 0.1359, 0.6776], ["O", 0.8785, 0.8693, 0.5179], ["O", 0.6636, 0.3218, 0.6422], ["O", 0.4751, 0.3126, 0.6129], ["O", 0.2525, 0.7693, 0.912], ["Hf", 0.8247, 0.8355, 0.5758], ["Hf", 0.5276, 0.1612, 0.9146], ["O", 0.2519, 0.186, 0.6582], ["O", 0.7307, 0.6854, 0.6282], ["Hf", 0.3087, 0.831, 0.6377], ["O", 0.9587, 0.239, 0.8725], ["O", 0.0209, 0.0032, 0.551], ["O", 0.3438, 0.3877, 0.8495], ["Sc", 0.0993, 0.7991, 0.8964], ["O", 0.6759, 0.8842, 0.654], ["O", 0.3193, 0.409, 0.9763], ["O", 0.5561, 0.6643, 0.7257], ["O", 0.3914, 0.0295, 0.7581], ["Hf", 0.2954, 0.0846, 0.8829], ["O", 0.2944, 0.4103, 0.7729], ["Hf", 0.0384, 0.449, 0.67], ["O", 0.7901, 0.3508, 0.5272], ["Hf", 0.8189, 0.1777, 0.843], ["O", 0.732, 0.4219, 0.9463], ["O", 0.5814, 0.1604, 0.9765], ["Hf", 0.3614, 0.8815, 0.934], ["Hf", 0.6544, 0.7763, 0.7733], ["O", 0.0262, 0.6573, 0.8932], ["Hf", 0.0296, 0.1817, 0.7858], ["O", 0.4054, 0.4619, 0.691], ["O", 0.8004, 0.1138, 0.5402], ["O", 0.1803, 0.3637, 0.9156], ["O", 0.4967, 0.3224, 0.9485], ["O", 0.5802, 0.8627, 0.7277], ["O", 0.455, 0.8078, 0.8898], ["Hf", 0.5955, 0.3484, 0.8219], ["O", 0.9018, 0.5129, 0.8019], ["O", 0.575, 0.1041, 0.8579], ["O", 0.758, 0.7432, 0.7209], ["O", 0.7916, 0.2822, 0.7245], ["O", 0.0063, 0.4842, 0.5301], ["Hf", 0.3573, 0.9131, 0.5438], ["O", 0.7877, 0.9841, 0.7095], ["O", 0.7006, 0.2318, 0.808], ["O", 0.1295, 0.5699, 0.6374], ["Hf", 0.9117, 0.6927, 0.7341], ["O", 0.2587, 0.2856, 0.5606], ["O", 0.4274, 0.0221, 0.9135], ["Hf", 0.8786, 0.9146, 0.8219], ["Sc", 0.6465, 0.2331, 0.7393], ["O", 0.903, 0.1272, 0.6493], ["O", 0.607, 0.0816, 0.7551], ["Sc", 0.9425, 0.3587, 0.5562], ["Hf", 0.5639, 0.88, 0.6101], ["Hf", 0.2873, 0.5529, 0.6663], ["O", 0.9144, 0.8219, 0.628], ["O", 0.9899, 0.4146, 0.9073], ["O", 0.2715, 0.4101, 0.6287], ["Hf", 0.6535, 0.06, 0.5511], ["O", 0.9996, 0.7888, 0.7031], ["O", 0.1219, 0.7532, 0.8342], ["O", 0.5769, 0.0409, 0.6062], ["O", 0.0262, 0.672, 0.5821], ["O", 0.6326, 0.1085, 0.4923], ["Hf", 0.8424, 0.3355, 0.9181], ["O", 0.7374, 0.8401, 0.8996], ["O", 0.2639, 0.5437, 0.9058], ["Sc", 0.7886, 0.5335, 0.6554], ["O", 0.2649, 0.0397, 0.5422], ["O", 0.1612, 0.7767, 0.657], ["Hf", 0.411, 0.639, 0.5704], ["O", 0.0649, 0.4067, 0.5985], ["O", 0.3626, 0.898, 0.9945], ["O", 0.8443, 0.2721, 0.5993], ["O", 0.7639, 0.7055, 0.5437], ["O", 0.6213, 0.2077, 0.5738], ["O", 0.0835, 0.5121, 0.8419], ["O", 0.296, 0.9465, 0.8395], ["O", 0.5327, 0.5632, 0.5343], ["O", 0.3661, 0.2128, 0.9098], ["O", 0.6887, 0.6288, 0.7897], ["O", 0.1078, 0.5921, 0.9682], ["Hf", 0.8586, 0.4023, 0.7539], ["O", 0.9928, 0.2252, 0.5426], ["O", 0.2306, 0.9799, 0.9295], ["Hf", 0.9232, 0.1256, 0.582], ["O", 0.5031, 0.7556, 0.788], ["O", 0.3879, 0.6542, 0.8451], ["O", 0.2846, 0.54, 0.5605], ["O", 0.6241, 0.4857, 0.8581], ["O", 0.0883, 0.1371, 0.6102], ["O", 0.3202, 0.2285, 0.7457], ["O", 0.9894, 0.7943, 0.9474], ["O", 0.7919, 0.5302, 0.7238], ["O", 0.6799, 0.898, 0.5654], ["O", 0.9065, 0.2871, 0.798], ["O", 0.9526, 0.854, 0.8684], ["O", 0.8388, 0.9877, 0.6], ["O", 0.4101, 0.3817, 0.5151], ["O", 0.1375, 0.8843, 0.7596], ["O", 0.6329, 0.5474, 0.6738], ["Hf", 0.3804, 0.6511, 0.9076], ["Hf", 0.0265, 0.7076, 0.6411], ["Hf", 0.2507, 0.991, 0.7806], ["O", 0.1396, 0.6141, 0.5069], ["O", 0.6363, 0.0229, 0.9256], ["Sc", 0.2703, 0.2657, 0.8045], ["Hf", 0.1186, 0.551, 0.5688], ["O", 0.022, 0.1751, 0.7284], ["O", 0.4597, 0.5118, 0.9145], ["O", 0.3129, 0.8713, 0.6982], ["O", 0.4977, 0.979, 0.5272], ["Hf", 0.4999, 0.091, 0.8034], ["O", 0.2059, 0.9719, 0.642], ["Hf", 0.1417, 0.475, 0.7666], ["O", 0.5864, 0.3831, 0.719], ["O", 0.6732, 0.1509, 0.679], ["O", 0.0042, 0.4305, 0.7329], ["Hf", 0.0771, 0.2481, 0.9188]]}, "definitions": "The barrier for holes is the channel's valence edge less the insulator's, and that for electrons is the insulator's conduction edge less the channel's. By our own rule, the glass's valence edge passes over one filled level for every 20 anions, which in oxides usually puts it 0.2 to 0.7 eV under the highest, and with nitrogen can put it further. Its conduction edge passes over up to as many empty levels that are spread over fewer than ten atoms.", "notes_on_the_results": {"caveats": ["The channel has next to no gap in this calculation, and any that the real one has would lower the barrier for electrons."]}, "run_times": ["r²SCAN and HSE06 on the channel's crystal in our DFT code (8 atoms): 296 s on 16 vCPUs (Intel Xeon).", "melt, quench and vibrations of the glass with PET-MAD, 6 runs (87 atoms): 2,039 to 2,196 s each on 4 vCPUs (AMD EPYC).", "r²SCAN relaxation of the glass in our DFT code, 6 runs (87 atoms): 123 to 295 s each on 16 vCPUs (AMD EPYC, Intel Xeon).", "levels of the glass in our DFT code, once with HSE06 and twice with dielectric-dependent PBE0, 6 runs (87 atoms): 292 to 955 s each on 16 vCPUs (AMD EPYC, Intel Xeon).", "melt and quench of the insulator on the channel with PET-MAD, 10 runs (274 atoms): 1,063 to 1,516 s each on 16 vCPUs (AMD EPYC, Intel Xeon).", "r²SCAN relaxation of the stack in our DFT code, 10 runs (274 atoms): 603 to 1,373 s each on 16 vCPUs (AMD EPYC, Intel Xeon)."]}